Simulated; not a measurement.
{"formula": "Na2VCl6", "space_group": "P2_1/c", "property": "band gap", "method": {"name": "HSE06, without phonons or spin–orbit coupling", "program": "dft", "known_error": "In our tests on 44 magnetic insulators of 3d metals, HSE06 missed the measured gap, mostly an edge of absorption, by 0.7 eV on average, and was usually too wide."}, "notes": ["The least direct gap is taken within one spin.", "HSE06's band edges were sought on its k-mesh, at points where the ground state's bands lie at or near their edges, and where its own levels pointed to a narrower gap. So a place that symmetry doesn't fix is usually taken from those bands, and is only rough.", "HSE06 can hold up moments and open a false gap in a compound that is really a metal, as many with one d electron or a mixed valence are.", "Coordinates of k are in the reciprocal axes of the conventional cell.", "The remaining notes are on the crystal's structure and ground state.", "r²SCAN+U can choose the wrong magnetic order, or give one to a crystal that really has none.", "A U can give moments to a compound with one d electron that really has none, as it does the metal SrVO₃, and VO₂, whose ions really pair."], "caution": "The crystal's structure or ground state is in some doubt; see the notes after the results.", "values": {"band_gap_eV": 2.49, "gap_type": "indirect", "valence_top_at": "near k = (0.17, 0, −0.5)", "conduction_bottom_at": "zone-boundary point k = (0.5, 0, 0)", "least_direct_gap_eV": 2.53, "least_direct_gap_at": "zone-boundary point k = (0.5, 0, 0)", "sizes_of_the_largest_moments_within_atomic_spheres_μB": {"V": 0.95}}, "structure": {"cell": {"a": 6.545, "b": 6.868, "c": 11.089, "beta": 122.22}, "sites": [["Na", "4e", 0.3082, 0.0995, 0.7716], ["V", "2a", 0, 0, 0], ["Cl", "4e", 0.103, 0.0294, 0.2342], ["Cl", "4e", 0.219, 0.7156, 0.0586], ["Cl", "4e", 0.3446, 0.1811, 0.0565]], "relaxed_in": "r²SCAN+U (U = 1 eV on V)", "starting_structure": "a calculated one from the Alexandria database"}, "ground_state": {"method": "r²SCAN+U", "program": "dft", "energy_above_hull_meV_per_atom": 0, "band_gap_eV": 1.15, "magnetic_order": "ferromagnetic", "kind_of_order_is_decided_in_this_method": false}, "notes_on_the_results": {"notes": ["Both edges belong to the majority spin.", "The remaining notes are on the crystal's structure and ground state.", "Learned potentials relaxed some other structures of this formula and put them higher, and DFT didn't calculate them, so one may still be lower.", "The magnetic order is undecided, since the lowest states are too close to rank with confidence.", "The gap depends on the order: in r²SCAN+U and on the same k-points, another state, with opposed spins and no net moment, has a gap that is 0.09 eV wider."]}, "run_times": {"this_property": ["HSE06 single point with band energies (18 atoms, 24 k-points, bands at 7 k-points, spin-polarised): 36 s on 16 vCPUs (AMD EPYC)."]}}